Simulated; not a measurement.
{"formula": "CaNi3(P2O7)2", "space_group": "P2_1/c", "property": "orbital make-up of the electronic states", "method": {"name": "r²SCAN+U (U = 2.4 eV on Ni), with Löwdin's projections of the states", "program": "our DFT code", "known_error": "In our tests on eleven compounds of Cr to Ni, VASP's U, which acts on other orbitals than our DFT code's, gave the d states 1 to 9 points more of the valence edge, in one made the lowest empty state another band's, and moved the d states' centre up by up to 0.4 eV and the anion's p down by up to 0.6 in the five where those were compared, while another choice of orbitals often changes a share by 10 to 60% of itself."}, "notes": ["Our DFT code projects the states on free atoms' orbitals, made orthogonal by Löwdin's method, and our own script averages over energy, so counts and shares are approximate.", "A shell's centre is the mean energy of the middle 80% of its filled states, over all its element's atoms, and its marks are the means around their 10% and 90% points. Its count includes its share of the bonds, so a formally empty shell has one too.", "What a shell has below the lowest energy that is counted, as in the 2s bands of N, O and F, is left out, so its count can be short.", "Energies are from the valence-band top, and states are counted down to −12 eV. A shell may have gaps between its marks, so its centre is a mean and needn't be a level. Weight in a distant band can pull a mark far out, and the centre too.", "The U lowers the filled states of the shell that it acts on and raises the empty ones, so these figures depend on its size.", "The shares of the highest filled and the lowest empty state are means over any states that are degenerate with them. Those within 0.3 eV can differ, since a flatter band nearby can outweigh that state.", "The rest of the states lies in shells that aren't named, such as most elements' outer s, or in no orbital, as between the atoms. Most metals' empty p shells aren't projected on, so their neighbours' counts and shares take in part of that weight.", "The empty d shell of Ca is projected on for the shares, and not for the counts.", "The d shell of Ca is wide enough to take in part of the neighbours' states, so its weight in the filled states can be too high.", "The remaining notes are on the crystal's structure and ground state.", "In our tests on oxides of divalent Mn or Ni, the gap in r²SCAN with a U was mostly too narrow, by up to 1.8 eV.", "r²SCAN+U can choose the wrong magnetic order, or give one to a crystal that really has none."], "structure": {"cell": {"a": 7.323, "b": 7.58, "c": 9.396, "beta": 111.93}, "sites": [["Ca", "2a", 0, 0, 0], ["Ni", "2b", 0.5, 0, 0], ["Ni", "4e", 0.3154, 0.1272, 0.4751], ["P", "4e", 0.0968, 0.0663, 0.7029], ["P", "4e", 0.3802, 0.7049, 0.1915], ["O", "4e", 0.1093, 0.5262, 0.8054], ["O", "4e", 0.1212, 0.1934, 0.5873], ["O", "4e", 0.173, 0.623, 0.1749], ["O", "4e", 0.2269, 0.1196, 0.8693], ["O", "4e", 0.3307, 0.6212, 0.6065], ["O", "4e", 0.4713, 0.5765, 0.1125], ["O", "4e", 0.4903, 0.7133, 0.3643]], "relaxed_in": "r²SCAN+U (U = 2.4 eV on Ni)", "starting_structure": "a calculated one from the Materials Project"}, "values": {"filled_shells": {"Ni 3d": {"electrons_per_atom": 8.2, "centre_eV": -2.32, "lower_mark_eV": -5.0, "upper_mark_eV": -0.8}, "P 3p": {"electrons_per_atom": 1.1, "centre_eV": -5.67, "lower_mark_eV": -9.2, "upper_mark_eV": -2.4}, "O 2p": {"electrons_per_atom": 5.1, "centre_eV": -3.31, "lower_mark_eV": -7.0, "upper_mark_eV": -0.7}}, "shares_within_0.3_eV_of_the_valence_band_top_percent": {"O 2p": 74, "Ni 3d": 24, "the rest": 1}, "shares_within_0.3_eV_of_the_conduction_band_bottom_percent": {"Ni 3d": 86, "O 2p": 8, "P 3p": 2, "the rest": 4}, "shares_of_the_highest_filled_state_percent": {"O 2p": 74, "Ni 3d": 25, "the rest": 1}, "shares_of_the_lowest_empty_state_percent": {"Ni 3d": 86, "O 2p": 7, "P 3p": 2, "the rest": 5}}, "ground_state": {"method": "r²SCAN+U", "program": "our DFT code", "energy_above_hull_meV_per_atom": 0, "magnetic_order": "antiferromagnetic"}, "run_times": {"this_property": ["Our DFT code, r²SCAN+U single point with density of states, 2 runs (44 atoms, 48 k-points, 448-point k-mesh for the density of states, spin-polarised): 6.4 to 6.8 min each on 16 vCPUs (AMD EPYC).", "Of these, the runs added for the analysis of the shells (methods run: r²SCAN+U) used 1.7 vCPU-hours.", "Of these, the runs added for the analysis of the band edges (methods run: r²SCAN+U) used 1.8 vCPU-hours.", "A calculation may also rest on runs that weren't added for it."]}}